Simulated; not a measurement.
{"formula": "AuO", "space_group": "P2_1/c", "property": "band gap", "method": {"name": "HSE06, without phonons or spin–orbit coupling, but for the values that name the coupling", "program": "dft", "known_error": "In our one test on a compound with trivalent Cu, Ag or Au, the mixed-valent AgO, HSE06's gap was a few tenths of an eV narrower than the measured one, though it often overstates other metals' gaps between d levels."}, "notes": ["HSE06's band edges were sought on its k-mesh, at points where the ground state's bands lie at or near their edges, and where its own levels pointed to a narrower gap. So a place that symmetry doesn't fix is usually taken from those bands, and is only rough.", "The change that spin–orbit coupling makes to the gap is from HSE06 made self-consistent with it.", "Coordinates of k are in the reciprocal axes of the conventional cell."], "caution": "The crystal's structure or ground state is in some doubt; see the notes after the results.", "values": {"band_gap_eV": 0.96, "gap_type": "indirect", "valence_top_at": "Γ", "conduction_bottom_at": "near k = (0.22, 0.1, −0.32)", "least_direct_gap_eV": 1.34, "least_direct_gap_at": "near k = (0.25, 0.02, −0.15)", "band_gap_with_spin_orbit_eV": 0.94, "least_direct_gap_with_spin_orbit_eV": 1.28}, "structure": {"cell": {"a": 5.898, "b": 3.783, "c": 5.64, "beta": 110.34}, "sites": [["Au", "2a", 0, 0, 0], ["Au", "2d", 0.5, 0, 0.5], ["O", "4e", 0.1942, 0.2269, 0.809]], "relaxed_in": "r²SCAN", "starting_structure": "a calculated one from the Open Quantum Materials Database"}, "ground_state": {"method": "r²SCAN", "program": "dft", "energy_above_hull_meV_per_atom": 11, "band_gap_eV": 0.3, "band_gap_with_spin_orbit_eV": 0.3, "magnetic_order": "none"}, "notes_on_the_results": {"notes": ["In hindsight, the test on AgO probably shows no error of HSE06's.", "The remaining notes are on the crystal's structure and ground state.", "Another structure of this formula, one from OQMD in space group C2/c, lies 7 meV per atom below the crystal."]}, "run_times": {"this_property": ["HSE06 single point with band energies, 2 runs (8 atoms): 9 s (45 k-points, bands at 2 k-points) and 36 s (120 k-points, bands at 4 k-points) on 16 vCPUs (AMD EPYC).", "HSE06+SOC single point with band energies (8 atoms, 45 k-points, bands at 2 k-points): 55 s on 16 vCPUs (AMD EPYC).", "Together these used 27 vCPU-minutes."]}}